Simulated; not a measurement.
{"formula": "ZnO", "space_group": "P4_2/mnm", "property": "Bader charges", "method": {"name": "r²SCAN, with Bader's analysis of the density", "program": "our DFT code", "known_error": "In our tests on over 100 crystals, our DFT code's and VASP's mean charges of an element differed by 0.01 e in the median, and by about 0.3 e at most, in perchlorates, where our DFT code's match a calculation with all the electrons."}, "notes": ["A Bader charge is not an oxidation state: in a salt it's usually smaller, and in an alloy it also counts how the atoms share the space.", "Our own script averages the atoms' charges, and gives any maximum of the density on a bond between two like atoms of a non-metal or metalloid to those atoms.", "The remaining notes are on the crystal's structure and ground state.", "The gap of an oxide of Zn, Cd, In or tetravalent Sn in r²SCAN is often half the real one."], "caution": "The crystal's structure or ground state is in some doubt; see the notes after the results.", "values": {"mean_charges_e": {"Zn": 1.29, "O": -1.29}, "mean_basin_volumes_Å3": {"Zn": 10.9, "O": 13.7}}, "structure": {"cell": {"a": 5.513, "c": 3.249}, "sites": [["Zn", "4f", 0.1817, 0.1817, 0], ["O", "4g", 0.1826, 0.8174, 0]], "relaxed_in": "r²SCAN", "starting_structure": "a calculated one from the Open Quantum Materials Database"}, "ground_state": {"method": "r²SCAN", "program": "our DFT code", "energy_above_hull_meV_per_atom": 33, "magnetic_order": "none"}, "notes_on_the_results": {"notes": ["The remaining notes are on the crystal's structure and ground state.", "The crystal lies 33 meV per atom above another structure of this formula, a measured one (COD 2300450) in space group P6_3mc."]}, "run_times": {"this_property": ["Our DFT code, r²SCAN single point with Bader charges (8 atoms, 384 k-points): 10 s on 4 vCPUs (AMD EPYC)."]}}